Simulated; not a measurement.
{"material": "amorphous SiO₂/largely crystalline HfO₂ with an oxide layer of 75% W and 25% Mo", "family": "dipole layers between amorphous silica and largely crystalline hafnia", "design": {"dopant": "W", "codopant": "Mo", "share": 25}, "added_cations_1e14_per_cm2": {"Mo": 1.81, "W": 5.44}, "method": "Learned potentials made this structure. NEP89 quenched the two films, and PET-MAD relaxed them, and then, with every mass set to 25 u, melted the middle of the stack at 5000 K, held it at 3200 K for 4.5 ps, cooled it to 1400 K in 9 ps and then to 100 K, and relaxed it. r²SCAN at 500 eV (PAW, Γ point, dipole correction) then relaxed it for up to 12 steps, towards 0.12 eV/Å. Atoms tagged 0 stayed where the potentials put them, and those tagged 2 moved as one body. The undoped stacks' and crystalline oxides' values were calculated beforehand in the DFT code, with the same PAW files. A threshold shift is the vacuum step of a blank, which is the same stack with a layer of HfO₂, less this stack's.", "check_against_measurements": "This method missed its check: for six elements, differences between mean shifts were 0.32 V off, where 0.25 was allowed and predicting no change gives 0.44. That supports a large change's direction, and not its size. The other quantities are unchecked. No measured shift was compared for Mo. No measured shift was compared for W.", "limits": "There is no silicon channel, gate metal or fixed charge, and the layer was put at the interface by hand. The potentials have no explicit long-range electrostatics. PET-MAD's energies favour large dipoles more than r²SCAN's do, so it probably exaggerates differences between layers. The slab's free faces can set its gap. The melt's height is fixed by an assumed volume for each oxide, which the added thickness mostly repeats.", "note": "This is one small glass. Its step scatters from glass to glass by 0.6 to 1.2 V, depending on the layer, so only the mean of many is a prediction. A state's shares are as the DFT code divides it among the atoms, and another division would give other shares.", "zero_of_the_shifts": "The blank only adds HfO₂ to HfO₂, which should shift nothing, yet its vacuum step lies 0.26 ± 0.05 V from that of the stack with no layer, for an unknown cause. So the zero of these shifts is unsure by about that much, and those from the blank were mostly more negative than the measured ones. This layer's mean shift is negative from the blank and positive from the stack with no layer, so the calculation doesn't show which way it moves a threshold.", "threshold_shift_of_all_cells_V": {"mean": -0.197, "standard_error": 0.074, "cells": 125, "mean_from_the_stack_with_no_layer": 0.069}, "r2SCAN": {"vacuum_step_hafnia_less_silica_eV": -1.546, "slab_gap_eV": 2.962, "highest_filled_state_shares": {"O": 0.95, "Si": 0.0, "Hf": 0.05, "W": 0.0, "Mo": 0.0}, "lowest_empty_state_shares": {"O": 0.38, "Si": 0.0, "Hf": 0.04, "W": 0.33, "Mo": 0.25}, "threshold_shift_V": 0.158, "largest_force_left_eV_per_angstrom": 0.457, "dopants": {"Mo": {"effective_coordination_number": 3.89, "oxygen_bond_angstrom": 1.796, "share_of_its_oxygens_on_Si": 0.0, "share_of_its_oxygens_on_Hf": 0.44}, "W": {"effective_coordination_number": 4.44, "oxygen_bond_angstrom": 1.835, "share_of_its_oxygens_on_Si": 0.07, "share_of_its_oxygens_on_Hf": 0.59}}, "Si_O_Si_bridges": 47, "oxygens_on_one_Si": 2, "O_O_bonds": 0}, "structure_from_the_learned_potentials": {"cell_angstrom": [10.5, 10.5, 31.0], "elements": "O O O Si O O Si Si O O O O O O Si O O Si Si O O O Si O O Si Si Si Si O O O Si Si O O O O O O O O O Si O Si O O O O O O Si Si Si O Si O Si O Si O O Si O Si Si O O O O O O O Hf O O O Hf O O O Hf O O O O Hf Hf Hf O Hf Hf Hf O Hf Hf O Hf O Hf Hf O O O Hf Hf O O O O O Hf O O O Hf O O O Hf Hf O Hf O Hf Hf O O O O O O O O O Hf O O O O O O O O W O O W O O O O O Mo O W O W Mo O O O O O O O W O O O O O O W O", "tags": "00101011101100111000011000001111010101111000110011001100011111110000110021212221121112122211212111211121221221111212221222212111111222112222121211111111111111111111111111111111", "positions_angstrom": [[1.993, 1.491, 8.968], [4.124, 2.274, 7.571], [2.275, 8.782, 12.233], [9.264, 4.665, 6.046], [8.812, 10.236, 10.707], [5.684, 2.677, 5.539], [5.555, 0.071, 9.371], [3.657, 3.881, 11.331], [6.928, 1.022, 9.623], [8.797, 4.752, 7.601], [7.551, 8.366, 11.944], [0.907, 5.727, 9.767], [2.145, 7.383, 8.031], [10.11, 0.345, 8.723], [6.38, 5.159, 10.731], [10.148, 9.058, 12.496], [3.5, 3.586, 9.761], [0.971, 0.713, 7.96], [4.201, 2.12, 5.965], [4.209, 0.537, 5.603], [8.827, 8.846, 6.056], [3.616, 2.505, 12.17], [8.47, 0.32, 9.272], [0.707, 1.694, 6.677], [6.186, 9.282, 6.036], [2.077, 8.446, 6.798], [9.853, 7.606, 6.366], [4.667, 9.713, 6.424], [4.567, 1.216, 11.954], [4.886, 8.124, 12.271], [7.748, 4.884, 11.566], [6.598, 4.566, 9.232], [0.854, 7.152, 8.995], [8.875, 3.729, 11.38], [7.365, 2.613, 7.67], [5.113, 4.554, 11.522], [4.688, 10.034, 8.012], [4.076, 0.025, 12.921], [0.671, 6.675, 12.226], [0.757, 8.284, 10.164], [9.072, 10.318, 19.998], [10.065, 7.369, 7.992], [2.804, 2.816, 5.392], [7.881, 3.848, 8.588], [4.497, 0.824, 10.37], [7.476, 1.61, 13.154], [1.689, 9.894, 7.403], [1.978, 3.761, 7.669], [10.37, 4.23, 11.678], [6.157, 6.709, 10.506], [3.549, 8.567, 6.123], [7.71, 10.076, 8.059], [3.69, 8.958, 12.966], [0.978, 5.351, 11.362], [2.926, 2.761, 8.538], [8.186, 3.61, 5.373], [1.425, 3.113, 6.284], [5.904, 9.172, 10.07], [8.644, 9.537, 12.152], [8.11, 0.136, 13.216], [6.126, 8.122, 11.24], [8.552, 2.544, 12.406], [6.073, 1.623, 12.375], [0.835, 8.231, 11.794], [9.304, 6.249, 5.63], [7.235, 2.443, 6.048], [7.643, 9.903, 6.449], [7.726, 0.898, 5.757], [8.793, 3.245, 9.81], [2.448, 4.836, 11.788], [0.268, 4.088, 5.713], [0.856, 7.983, 5.815], [8.185, 4.822, 25.574], [9.126, 8.376, 21.85], [1.641, 3.069, 25.198], [6.462, 6.438, 19.952], [8.183, 1.323, 25.57], [0.17, 10.07, 23.813], [9.556, 8.32, 24.099], [3.999, 1.3, 22.016], [9.649, 3.066, 20.209], [0.168, 3.072, 23.811], [5.252, 8.138, 20.195], [9.732, 8.781, 18.135], [9.266, 4.905, 21.931], [2.893, 10.077, 23.615], [6.52, 8.27, 21.841], [1.642, 10.07, 25.2], [1.642, 6.569, 25.194], [6.893, 6.57, 25.202], [1.583, 4.725, 21.413], [2.963, 3.084, 21.442], [4.308, 8.322, 24.097], [2.822, 10.243, 21.49], [2.936, 8.322, 25.566], [7.675, 10.07, 21.521], [7.84, 6.601, 21.544], [9.147, 6.536, 20.016], [6.889, 3.07, 25.199], [6.92, 3.786, 19.716], [7.979, 3.02, 21.466], [1.308, 7.28, 17.148], [0.493, 1.321, 25.626], [6.875, 1.371, 21.357], [2.936, 4.82, 25.565], [9.556, 1.32, 24.099], [0.03, 1.229, 20.279], [5.745, 8.324, 25.627], [5.418, 3.069, 23.809], [9.253, 10.352, 16.245], [9.338, 1.285, 22.013], [1.631, 1.588, 21.376], [8.034, 10.226, 18.194], [2.894, 6.572, 23.611], [4.063, 6.424, 20.101], [5.42, 6.572, 23.812], [4.303, 1.32, 24.099], [0.495, 4.823, 25.624], [6.665, 4.791, 21.874], [8.144, 10.071, 23.615], [6.891, 10.07, 25.199], [9.554, 4.821, 24.099], [8.186, 8.32, 25.572], [2.708, 6.462, 21.565], [0.495, 8.318, 25.625], [10.469, 4.986, 20.163], [10.31, 8.298, 20.089], [2.024, 9.259, 17.514], [3.359, 1.43, 17.981], [0.934, 6.632, 18.948], [4.158, 4.789, 21.966], [8.142, 6.57, 23.616], [0.17, 6.57, 23.805], [5.744, 4.82, 25.624], [3.566, 8.362, 14.468], [10.011, 4.396, 18.174], [4.307, 4.82, 24.095], [5.742, 1.32, 25.625], [2.889, 3.066, 23.612], [2.935, 1.322, 25.574], [3.823, 8.376, 21.872], [8.14, 3.074, 23.615], [5.468, 2.761, 16.82], [5.422, 10.071, 23.806], [8.806, 6.614, 16.471], [4.412, 7.962, 16.111], [0.301, 0.986, 18.213], [4.42, 9.95, 16.182], [0.598, 10.342, 16.818], [4.763, 8.388, 18.003], [7.17, 2.15, 14.671], [4.521, 3.132, 20.165], [0.281, 8.49, 15.803], [4.708, 4.765, 18.359], [8.788, 8.368, 15.939], [7.518, 4.532, 16.766], [7.157, 2.814, 16.405], [6.902, 9.312, 19.66], [4.322, 10.398, 17.964], [3.53, 3.436, 18.034], [5.93, 0.487, 18.151], [3.996, 9.898, 19.814], [1.128, 9.877, 20.421], [8.349, 8.249, 14.334], [3.156, 6.755, 16.616], [9.421, 3.406, 15.571], [2.779, 3.854, 16.604], [5.513, 4.749, 20.315], [7.993, 1.768, 17.582], [2.201, 3.548, 19.262], [1.097, 7.445, 21.357], [7.299, 8.936, 16.823], [5.771, 7.104, 15.584], [1.382, 0.766, 15.642], [9.584, 4.856, 16.544], [0.619, 5.673, 16.036]]}, "structure_after_r2SCAN": {"cell_angstrom": [10.5, 10.5, 31.0], "elements": "O O O Si O O Si Si O O O O O O Si O O Si Si O O O Si O O Si Si Si Si O O O Si Si O O O O O O O O O Si O Si O O O O O O Si Si Si O Si O Si O Si O O Si O Si Si O O O O O O O Hf O O O Hf O O O Hf O O O O Hf Hf Hf O Hf Hf Hf O Hf Hf O Hf O Hf Hf O O O Hf Hf O O O O O Hf O O O Hf O O O Hf Hf O Hf O Hf Hf O O O O O O O O O Hf O O O O O O O O W O O W O O O O O Mo O W O W Mo O O O O O O O W O O O O O O W O", "tags": "00101011101100111000011000001111010101111000110011001100011111110000110021212221121112122211212111211121221221111212221222212111111222112222121211111111111111111111111111111111", "positions_angstrom": [[1.993, 1.491, 8.968], [4.124, 2.274, 7.571], [2.302, 8.651, 12.365], [9.264, 4.665, 6.046], [8.827, 10.15, 10.693], [5.684, 2.677, 5.539], [5.574, 0.009, 9.397], [3.673, 3.822, 11.34], [6.937, 0.985, 9.659], [8.797, 4.752, 7.601], [7.585, 8.304, 12.002], [0.896, 5.71, 9.749], [2.145, 7.383, 8.031], [10.11, 0.345, 8.723], [6.393, 5.106, 10.771], [10.185, 9.003, 12.502], [3.539, 3.545, 9.766], [0.971, 0.713, 7.96], [4.201, 2.12, 5.965], [4.209, 0.537, 5.603], [8.827, 8.846, 6.056], [3.613, 2.444, 12.173], [8.476, 0.29, 9.282], [0.707, 1.694, 6.677], [6.186, 9.282, 6.036], [2.077, 8.446, 6.798], [9.853, 7.606, 6.366], [4.667, 9.713, 6.424], [4.552, 1.137, 12.011], [4.927, 8.172, 12.29], [7.774, 4.826, 11.582], [6.607, 4.553, 9.258], [0.854, 7.152, 8.995], [8.896, 3.676, 11.352], [7.365, 2.613, 7.67], [5.137, 4.47, 11.552], [4.688, 10.034, 8.012], [4.02, -0.004, 13.017], [0.654, 6.606, 12.217], [0.824, 8.258, 10.193], [9.44, 9.803, 19.93], [10.065, 7.369, 7.992], [2.804, 2.816, 5.392], [7.881, 3.848, 8.588], [4.51, 0.69, 10.442], [7.509, 1.537, 13.124], [1.689, 9.894, 7.403], [1.978, 3.761, 7.669], [10.393, 4.164, 11.659], [6.149, 6.654, 10.59], [3.549, 8.567, 6.123], [7.71, 10.076, 8.059], [3.724, 8.909, 13.064], [0.987, 5.3, 11.334], [2.926, 2.761, 8.538], [8.186, 3.61, 5.373], [1.425, 3.113, 6.284], [5.99, 9.094, 10.042], [8.685, 9.474, 12.149], [8.159, 0.075, 13.209], [6.163, 8.092, 11.266], [8.558, 2.458, 12.332], [6.064, 1.53, 12.437], [0.876, 8.164, 11.823], [9.304, 6.249, 5.63], [7.235, 2.443, 6.048], [7.643, 9.903, 6.449], [7.726, 0.898, 5.757], [8.812, 3.225, 9.781], [2.46, 4.791, 11.762], [0.268, 4.088, 5.713], [0.856, 7.983, 5.815], [8.57, 4.342, 25.679], [9.502, 7.934, 21.96], [2.025, 2.589, 25.303], [6.832, 5.95, 20.059], [8.567, 0.842, 25.674], [0.554, 9.59, 23.918], [9.94, 7.839, 24.204], [4.393, 0.836, 22.127], [10.068, 2.555, 20.303], [0.552, 2.591, 23.916], [5.59, 7.674, 20.289], [10.682, 8.069, 18.249], [9.668, 4.41, 22.038], [3.277, 9.597, 23.72], [6.911, 7.772, 21.93], [2.026, 9.59, 25.305], [2.026, 6.088, 25.299], [7.277, 6.089, 25.307], [1.986, 4.233, 21.561], [3.368, 2.627, 21.536], [4.692, 7.842, 24.201], [3.22, 9.788, 21.612], [3.32, 7.842, 25.671], [8.087, 9.572, 21.607], [8.22, 6.117, 21.649], [9.565, 6.069, 20.15], [7.273, 2.589, 25.304], [7.34, 3.264, 19.82], [8.41, 2.525, 21.576], [1.644, 6.838, 17.4], [0.877, 0.84, 25.731], [7.301, 0.89, 21.454], [3.32, 4.339, 25.669], [9.94, 0.84, 24.204], [0.425, 0.714, 20.357], [6.129, 7.843, 25.731], [5.802, 2.588, 23.913], [9.63, 9.851, 16.66], [9.742, 0.74, 22.088], [2.058, 1.141, 21.378], [8.175, 9.892, 18.3], [3.279, 6.091, 23.715], [4.4, 6.026, 20.168], [5.805, 6.091, 23.917], [4.687, 0.839, 24.204], [0.879, 4.342, 25.729], [7.081, 4.291, 21.97], [8.528, 9.59, 23.72], [7.275, 9.59, 25.303], [9.938, 4.34, 24.204], [8.57, 7.84, 25.677], [3.096, 5.98, 21.646], [0.879, 7.837, 25.73], [10.892, 4.481, 20.263], [10.764, 7.779, 20.27], [2.574, 8.851, 17.47], [3.69, 1.057, 18.111], [1.504, 5.986, 19.18], [4.589, 4.33, 22.04], [8.527, 6.09, 23.721], [0.554, 6.089, 23.909], [6.128, 4.34, 25.728], [3.71, 8.276, 14.562], [10.188, 4.055, 18.308], [4.691, 4.34, 24.199], [6.126, 0.839, 25.73], [3.273, 2.585, 23.716], [3.319, 0.841, 25.679], [4.226, 7.915, 21.985], [8.524, 2.593, 23.719], [5.733, 2.383, 16.94], [5.806, 9.591, 23.911], [9.113, 6.125, 16.075], [4.628, 7.724, 16.116], [0.872, 0.53, 18.334], [4.868, 9.707, 16.284], [1.043, 9.87, 16.945], [5.11, 8.036, 18.033], [7.322, 2.095, 14.653], [4.913, 2.656, 20.235], [0.619, 8.057, 15.836], [5.128, 4.354, 18.494], [9.191, 7.957, 15.988], [7.817, 4.17, 16.934], [7.395, 2.509, 16.451], [7.198, 8.901, 19.797], [4.65, 10.02, 18.074], [3.908, 3.052, 18.128], [6.235, 0.17, 18.373], [4.302, 9.43, 19.895], [1.481, 9.401, 20.637], [8.55, 8.296, 14.483], [3.489, 6.425, 16.617], [9.731, 3.006, 15.667], [3.175, 3.52, 16.708], [5.946, 4.24, 20.395], [8.248, 1.36, 17.503], [2.582, 3.188, 19.346], [1.49, 6.995, 21.579], [7.818, 8.31, 17.171], [5.987, 6.957, 15.478], [1.634, 0.301, 15.658], [9.88, 4.455, 16.624], [0.972, 5.247, 16.295]]}, "run_times": ["melt and quench of 2 cells with the learned potential PET-MAD, 64 runs (176 atoms): 2,081 to 5,469 s each on 4 vCPUs (AMD EPYC, Intel Xeon).", "r²SCAN relaxation, 127 runs (176 atoms): 154 to 815 s each on 16 vCPUs (AMD EPYC, Intel Xeon).", "HSE06 single point, 4 runs (176 atoms): 682 to 804 s each on 16 vCPUs (AMD EPYC, Intel Xeon)."]}